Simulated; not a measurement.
{"formula": "BaZnSnS4", "space_group": "Fdd2", "property": "point defect", "of": {"defect": "Al on Zn's site", "site": ["Zn", "16b", 0.1115, 0.1246, 0.7501]}, "method": {"name": "r²SCAN+rVV10 supercell at one k-point, searched from several starting structures in PBEsol, corrected for its size, and set against HSE06's band edges", "program": "VASP 6.6.1, with our DFT code for the band edges and the permittivity, and pydefect 0.10.1 for the correction"}, "notes": ["Charges from +1 to −3 were calculated, in a supercell of 56 atoms whose images lie 12.4 Å apart. There, at one mean-value k-point, away from Γ, VASP relaxed 20 defect structures with PBEsol, and then, with r²SCAN+rVV10, the best at each charge that the defect held. A relaxation stops, often at its first step in the second functional, once it is predicted to gain under 4 meV more in the first or 8 meV in the second, and that gain is counted. One that runs out of steps may have up to 50 meV left. The size correction (after Kumagai and Oba) uses a static permittivity of 7.5 to 9.1 by axis. Of two sites it is on the one that is lowest at a charge of +1, by 0.06 eV in PBEsol. Its other charges were started only there, and on another site its levels may differ.", "This Al has its usual valence at a charge of +1, so at −3 the last electrons may be trapped on the host's atoms beside it. Only the nearest neighbours are listed, so longer bonds may be left out. HSE06 often makes so wide a gap too narrow, by a few tenths of an eV or, in the widest, by over 2 eV, so levels may lie further from one edge or both than is given, and one just inside the true gap may be missed. The edges' error also passes into the formation energies of charged states, and of those with a shallow or localised carrier.", "The remaining notes are on the crystal's structure and ground state.", "The gap in r²SCAN+rVV10 is typically 20 to 30% too narrow, by our tests."], "caution": "Some of these results are doubtful; see the notes after them.", "values": {"host_band_gap_eV": 3.42, "stable_charges": [1], "further_charges_may_be_stable": true, "transition_levels": [], "formation_energy_with_fermi_level_at_valence_band_top_eV": {"+1": -1.52}, "formation_energy_with_fermi_level_in_mid_gap_eV": 0.19, "growth_for_these_energies": {"favours_the_defect": "most", "chemical_potentials_from_elements_at_0_K_eV": {"Al": -2.64, "Zn": -1.42}, "in_equilibrium_with": ["the phases into which the crystal would decompose, in its place", "solid ZnS from the Materials Project", "solid BaSnS₃ from the Materials Project", "solid SnS from the Materials Project", "solid BaAl₂S₄ from OQMD"]}}, "structure": {"cell": {"a": 21.391, "b": 21.868, "c": 12.689}, "sites": [["Ba", "8a", 0, 0, 0.0034], ["Ba", "8a", 0, 0, 0.5], ["Ba", "16b", 0.001, 0.2482, 0.0019], ["Zn", "16b", 0.0723, 0.1253, 0.2143], ["Zn", "16b", 0.1115, 0.1246, 0.7501], ["Sn", "16b", 0.0701, 0.375, 0.2917], ["Sn", "16b", 0.1132, 0.3757, 0.752], ["S", "16b", 0.0277, 0.3759, 0.6327], ["S", "16b", 0.0327, 0.124, 0.8718], ["S", "16b", 0.0457, 0.1261, 0.3886], ["S", "16b", 0.0482, 0.3742, 0.1083], ["S", "16b", 0.1248, 0.4573, 0.3776], ["S", "16b", 0.1263, 0.4569, 0.8791], ["S", "16b", 0.125, 0.0431, 0.1294], ["S", "16b", 0.1245, 0.0432, 0.6266]], "relaxed_in": "r²SCAN+rVV10", "starting_structure": "a measured one from the Crystallography Open Database"}, "ground_state": {"method": "r²SCAN+rVV10", "program": "our DFT code", "energy_above_hull_meV_per_atom": 10, "magnetic_order": "none"}, "notes_on_the_results": {"notes": ["Aligned by the mean electrostatic potential, HSE06's valence-band top lies 0.41 eV below r²SCAN+rVV10's, and its conduction-band bottom 0.24 eV above r²SCAN+rVV10's, whose gap is 2.76 eV with the supercell's settings. These values leave out spin–orbit coupling, which narrows the ground state's gap by 0.02 eV. Unless it is said below, a deep level stays put while those edges move, so its depth changes by that edge's shift.", "At a charge of +1, it has 4 S at 2.24 to 2.30 Å, where Zn had 4 S at 2.29 to 2.39 Å. At a charge of −1, it has 4 S at 2.21 to 2.33 Å, where Zn had 4 S at 2.29 to 2.39 Å, and one S atom has moved 0.8 Å towards the defect's site. At a charge of −3, it has 4 S at 2.19 to 2.38 Å, where Zn had 4 S at 2.29 to 2.39 Å, and lies 0.4 Å off the site, and 2 S atoms have moved 1.0 to 1.2 Å off their sites.", "These energies put the crystal 10 meV per atom above its competing phases of other formulas, which is within the functional's error, so it is taken as level with them, which narrows the chemical potentials' range or fixes them.", "The following capture's numbers are only for information, and aren't settled, since the energy of one of its two charges isn't. At a charge of −1 the defect can capture a hole from the valence-band top, which frees 2.53 eV. The atoms then move, by 10.2 amu^½ Å in mass-weighted distance, and give 0.78 eV to phonons, so the emission peaks at 1.75 eV. Of that relaxation, 0.14 eV is the correction for the cell's size, mostly for the ions' polarisation beyond it. The motion and its forces are only those within the cell. By the forces that set off that motion, the phonons' mean energy is 26 meV, and so the Huang–Rhys factor is 30. That makes the band 0.33 eV wide at half its height in the cold, and 0.49 eV at 300 K. The two states' parabolas cross 0.99 eV up, which is the classical barrier to capture without light. Any error in HSE06's gap passes into these energies. This capture is at the level (0/−1), 2.53 eV above the valence-band top and 0.88 eV below the conduction-band bottom. That isn't among the levels above, since the state at a charge of 0 misses being stable by 0.01 eV where it comes nearest. In that state, with one unpaired electron and 85% of the atoms' spin on one Sn and three S, it has 4 S at 2.23 to 2.31 Å, where Zn had 4 S at 2.29 to 2.39 Å.", "At a charge of −1, but for the move of the conduction-band bottom to HSE06's, electrons are bound hardly more deeply than in the perfect crystal, if at all, and may lie on the host. So that charge isn't counted. Whether a charge more negative than +1 is stable isn't known, since that turns on an energy that this method can't give.", "These numbers aren't settled, and are only for information. With the Fermi level at the valence-band top, the formation energy came out at 1.03 eV at a charge of 0, 3.56 eV at −1, 7.02 eV at −2 and 9.67 eV at −3. Counted from the valence-band top, the runs put the level (+1/−1) at 2.54 eV and the level (−1/−3) at 3.05 eV.", "With the Fermi level less than 1.52 eV above the valence-band top its energy is below zero, so it would form until it had pushed the Fermi level back."], "on_the_method": {"known_error": "Twenty donors' levels were 0.15 eV from measured ones on average, but the seven deeper than 0.1 eV were 0.4 off and the worst 1.4; formation energies were 0.5 eV off for Schottky and Frenkel pairs, nearly all in halides, and a like calculation of neutral oxygen vacancies was 0.8 eV off."}}, "run_times": {"this_property": ["Our DFT code, r²SCAN single point, 2 runs (56 atoms): 15 s (2×2×2 k-mesh) and 43 s (3×3×3 k-mesh) on 16 vCPUs (AMD EPYC).", "Our DFT code, r²SCAN single point with band energies, 2 runs (56 atoms, 2×2×2 k-mesh): 27 s (bands at 4 k-points) and 60 s (bands at 35 k-points) on 16 vCPUs (AMD EPYC).", "Our DFT code, HSE06 single point with band energies (56 atoms, 4 k-points, bands at 1 k-point): 11 min on 32 vCPUs (Intel Xeon).", "Our DFT code, r²SCAN single point with band energies (56 atoms, 3×3×3 k-mesh, bands at 4 k-points): 83 s on 16 vCPUs (Intel Xeon).", "Our DFT code, r²SCAN DFPT Γ-point phonons, permittivity and Born charges with their ground state (56 atoms, 16 k-points, further k-points of its own for the field's response): 20 min on 16 vCPUs (Intel Xeon).", "pydefect, finite-size charge corrections, 22 runs: 1 to 2 s each on 4 vCPUs (AMD EPYC), summing to 43 s.", "Its runs, timed or not, include those on the perfect crystal, and any on an element, but not those behind its hull of competing phases."]}}